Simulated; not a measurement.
{"formula": "BaCdBi2", "space_group": "I4/mmm", "property": "Bader charges", "method": {"name": "r²SCAN+rVV10, with Bader's analysis of the density", "program": "our DFT code", "known_error": "In our tests on over 100 crystals, our DFT code's and VASP's mean charges of an element differed by 0.01 e in the median, and by about 0.3 e at most, in perchlorates, where our DFT code's match a calculation with all the electrons."}, "notes": ["Sites are numbered by element in the order of the structure's list, and are given only where an element's atoms differ by 0.05 e or more.", "A Bader charge is not an oxidation state: in a salt it's usually smaller, and in an alloy it also counts how the atoms share the space.", "Our own script averages the atoms' charges, and gives any maximum of the density on a bond between two like atoms of a non-metal or metalloid to those atoms.", "Electrons between the atoms, as in an electride, count as an atom's unless the density has a maximum there.", "The values leave out spin–orbit coupling."], "caution": "The crystal's structure or ground state is in some doubt; see the notes after the results.", "values": {"mean_charges_e": {"Ba": 1.25, "Cd": 0.19, "Bi": -0.72}, "charges_of_unlike_sites_e": {"Bi1": -0.58, "Bi2": -0.86}, "mean_basin_volumes_Å3": {"Ba": 28.9, "Cd": 23.7, "Bi": 40.5}}, "structure": {"cell": {"a": 4.692, "c": 24.3}, "sites": [["Ba", "4e", 0, 0, 0.115], ["Cd", "4d", 0, 0.5, 0.25], ["Bi", "4c", 0, 0.5, 0], ["Bi", "4e", 0, 0, 0.3282]], "relaxed_in": "r²SCAN+rVV10", "starting_structure": "a calculated one from the Materials Project"}, "ground_state": {"method": "r²SCAN+rVV10", "program": "our DFT code", "energy_above_hull_meV_per_atom": 0, "magnetic_order": "none"}, "notes_on_the_results": {"notes": ["The remaining notes are on the crystal's structure and ground state.", "The ground state's bands, in r²SCAN+rVV10, touch or overlap only slightly, and that functional can close a real gap.", "Spin–orbit coupling takes the ground state's density of states at the Fermi level from 0.16 to 0.12 per eV per atom."]}, "run_times": {"this_property": ["Our DFT code, r²SCAN+rVV10 single point with Bader charges (8 atoms, 324 k-points): 37 s on 4 vCPUs (AMD EPYC)."]}}